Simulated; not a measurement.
{"formula": "Y2FePt4Si3", "space_group": "P-4m2", "property": "magnetic moments under pressure", "method": {"name": "r²SCAN, from cells of slightly less and more volume with the shape and atoms relaxed, at 0 K", "program": "dft", "known_error": "In our tests of r²SCAN on three strongly magnetic metals, the net moment's fall with pressure was within 12% of the measured one in two of them, but three times too small in YFe₂, and in 29 crystals whose d ln m/d ln V was 1 or more, another meta-GGA found no magnetic order in half, and typically differed by a factor of two in the rest."}, "notes": ["The values leave out spin–orbit coupling.", "The remaining notes are on the crystal's structure and ground state.", "r²SCAN puts the magnetic metals Cr, Fe and Co too low in energy beside many of their compounds, so one that has been made can seem unstable, most of all where that element is among its competing phases.", "r²SCAN can give a metal moments that are too large, or that the real one lacks, and can choose the wrong order."], "structure": {"cell": {"a": 4.148, "c": 10.009}, "sites": [["Y", "2g", 0, 0.5, 0.2457], ["Fe", "1a", 0, 0, 0], ["Pt", "1c", 0.5, 0.5, 0.5], ["Pt", "1d", 0, 0, 0.5], ["Pt", "2g", 0, 0.5, 0.8676], ["Si", "1b", 0.5, 0.5, 0], ["Si", "2g", 0, 0.5, 0.6343]], "relaxed_in": "r²SCAN", "starting_structure": "a calculated one from the Alexandria database"}, "values": {"log_moment_slope_with_log_volume": 0.6, "hydrostatic_bulk_modulus_GPa": 164}, "ground_state": {"method": "r²SCAN", "program": "dft", "energy_above_hull_meV_per_atom": 12, "magnetic_order": "antiferromagnetic"}, "notes_on_the_results": {"notes": ["With 2% less and more volume (steps of 0.02 in ln V), and the shape and atoms relaxed, in the same magnetic order, the pressure changes by +3.42 and −3.12 GPa, which is a bulk modulus of 164 GPa. Each 1% of volume changes a by 0.40% and c by 0.21%.", "The integral of the spin density's size, which is 0.41 μB per atom, changes by −1.22% when squeezed and by +1.17% when stretched, so d ln m/d ln V is 0.60."]}, "run_times": {"this_property": ["r²SCAN relaxation in a fixed cell, 5 runs (20 atoms, 288 k-points, spin-polarised): from 67 s (3 steps) to 3.0 min (2 steps) on 16 vCPUs, summing to 11 min."]}}